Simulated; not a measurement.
{"formula": "La5Ru2Ga", "space_group": "I4/mcm", "property": "Bader charges", "method": {"name": "r²SCAN, with Bader's analysis of the density", "program": "our DFT code", "known_error": "In our tests on over 100 crystals, our DFT code's and VASP's mean charges of an element differed by 0.01 e in the median, and by about 0.3 e at most, in perchlorates, where our DFT code's match a calculation with all the electrons."}, "notes": ["A Bader charge is not an oxidation state: in a salt it's usually smaller, and in an alloy it also counts how the atoms share the space.", "Our own script averages the atoms' charges, and gives any maximum of the density on a bond between two like atoms of a non-metal or metalloid to those atoms.", "Electrons between the atoms, as in an electride, count as an atom's unless the density has a maximum there."], "values": {"mean_charges_e": {"La": 1.01, "Ru": -1.65, "Ga": -1.77}, "mean_basin_volumes_Å3": {"La": 26.2, "Ru": 27.1, "Ga": 36.4}}, "structure": {"cell": {"a": 7.901, "c": 14.195}, "sites": [["La", "4c", 0, 0, 0], ["La", "16l", 0.1684, 0.6684, 0.133], ["Ru", "8h", 0.3608, 0.8608, 0], ["Ga", "4a", 0, 0, 0.25]], "relaxed_in": "r²SCAN", "starting_structure": "a calculated one from the Alexandria database"}, "ground_state": {"method": "r²SCAN", "program": "our DFT code", "energy_above_hull_meV_per_atom": 40, "magnetic_order": "none"}, "run_times": {"this_property": ["Our DFT code, r²SCAN single point with Bader charges (16 atoms, 200 k-points): 60 s on 4 vCPUs (Intel Xeon)."]}}